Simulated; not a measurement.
{"formula": "Ta3NbS8", "space_group": "R-3m", "property": "orbital make-up of the electronic states", "method": {"name": "r²SCAN+rVV10, with Löwdin's projections of the states", "program": "our DFT code", "known_error": "In our tests on 61 crystals, our DFT code and VASP agreed within 0.05 eV on a centre and 1 point on a share nine times in ten, but another choice of orbitals often changes a share by 10 to 60% of itself, and typically moves a centre by 0.1 eV, or by 0.3 for an early metal's d and 0.7 for a metal's p."}, "notes": ["Our DFT code projects the states on free atoms' orbitals, made orthogonal by Löwdin's method, and our own script averages over energy, so counts and shares are approximate.", "A shell's centre is the mean energy of the middle 80% of its filled states, over all its element's atoms, and its marks are the means around their 10% and 90% points. Its count includes its share of the bonds, so a formally empty shell has one too.", "Energies are from the Fermi level, and states are counted down to −17 eV. A shell may have gaps between its marks, so its centre is a mean and needn't be a level. Weight in a distant band can pull a mark far out, and the centre too.", "Densities of states are of both spins, and are converged to about 5%, except beside narrow peaks and in dips. Those at the Fermi level are averaged over about 0.1 eV, so beside a steep edge they take in its tail.", "The rest of the states lies in shells that aren't named, such as most elements' outer s, or in no orbital, as between the atoms. Most metals' empty p shells aren't projected on, so their neighbours' counts and shares take in part of that weight.", "These states are calculated without spin–orbit coupling, which would split Ta 5d."], "values": {"filled_shells": {"Ta 5d": {"electrons_per_atom": 3.8, "centre_eV": null, "lower_mark_eV": null, "upper_mark_eV": -0.6}, "Nb 4d": {"electrons_per_atom": 4.0, "centre_eV": null, "lower_mark_eV": null, "upper_mark_eV": -0.4}, "S 3p": {"electrons_per_atom": 4.4, "centre_eV": -3.99, "lower_mark_eV": -6.0, "upper_mark_eV": -2.0}}, "states_at_the_fermi_level_per_eV_per_atom": 0.5, "mean_states_per_eV_per_atom_in_ranges_from_the_fermi_level": {"−1.5 to 0 eV": 0.25, "−0.3 to 0 eV": 0.42, "0 to 0.3 eV": 0.63, "0 to 1.5 eV": 0.48}, "shares_at_the_fermi_level_percent": {"Ta 5d": 48, "S 3p": 25, "Nb 4d": 22, "the rest": 5}, "states_at_the_fermi_level_per_eV_per_atom_of_its_element": {"Ta 5d": 0.97, "Nb 4d": 1.3, "S 3p": 0.19}}, "structure": {"cell": {"a": 6.734, "c": 18.275}, "sites": [["Ta", "9d", 0.5, 0, 0.5], ["Nb", "3b", 0, 0, 0.5], ["S", "6c", 0, 0, 0.2498], ["S", "18h", 0.1654, 0.8346, 0.0833]], "relaxed_in": "r²SCAN+rVV10", "starting_structure": "a calculated one from the Alexandria database"}, "ground_state": {"method": "r²SCAN+rVV10", "program": "our DFT code", "energy_above_hull_meV_per_atom": 31, "magnetic_order": "none"}, "notes_on_the_results": {"notes": ["Part of Ta 5d lies far down, among the s bands, which pull its lower mark down to −10.7 eV, and can pull its centre too, which comes out at −4.33 eV, so neither is given as a value.", "Part of Nb 4d lies far down, among the s bands, which pull its lower mark down to −10.0 eV, and can pull its centre too, which comes out at −3.88 eV, so neither is given as a value.", "Within 1.5 eV of the Fermi level the density of states, per eV and atom and averaged over about 0.1 eV, is highest (0.67) at +0.20 eV. It stays above half of that from −0.38 to +0.47 eV. Within 1.5 eV of the Fermi level it is lowest (0.087) at −1.30 eV.", "The remaining notes are on the crystal's structure and ground state.", "The crystal's relaxation began in space group C2/m with 12 atoms in the primitive cell, and ended within 0.03 Å of the higher symmetry of space group R-3m."]}, "run_times": {"this_property": ["Our DFT code, r²SCAN+rVV10 single point with density of states (12 atoms, 7×7×7 k-mesh, 14×14×14 k-mesh for the density of states): 74 s on 16 vCPUs (AMD EPYC)."]}}